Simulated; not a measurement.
{"formula": "Rh3Ga4", "space_group": "R-3m", "property": "orbital make-up of the electronic states", "method": {"name": "r²SCAN, with Löwdin's projections of the states", "program": "our DFT code", "known_error": "In our tests on 61 crystals, our DFT code and VASP agreed within 0.05 eV on a centre and 1 point on a share nine times in ten, but another choice of orbitals often changes a share by 10 to 60% of itself, and typically moves a centre by 0.1 eV, or by 0.3 for an early metal's d and 0.7 for a metal's p."}, "notes": ["Our DFT code projects the states on free atoms' orbitals, made orthogonal by Löwdin's method, and our own script averages over energy, so counts and shares are approximate.", "A shell's centre is the mean energy of the middle 80% of its filled states, over all its element's atoms, and its marks are the means around their 10% and 90% points. Its count includes its share of the bonds, so a formally empty shell has one too.", "Energies are from the Fermi level, and states are counted down to −12 eV, or −17 for Ga 4s and Ga 4p. A shell may have gaps between its marks, so its centre is a mean and needn't be a level. Weight in a distant band can pull a mark far out, and the centre too.", "Densities of states are of both spins, and are converged to about 5%, except beside narrow peaks and in dips. Those at the Fermi level are averaged over about 0.1 eV, so beside a steep edge they take in its tail.", "The rest of the states lies in shells that aren't named, such as most elements' outer s, or in no orbital, as between the atoms. Most metals' empty p shells aren't projected on, so their neighbours' counts and shares take in part of that weight."], "values": {"filled_shells": {"Rh 4d": {"electrons_per_atom": 8.4, "centre_eV": -2.71, "lower_mark_eV": -5.2, "upper_mark_eV": -1.0}, "Ga 4s": {"electrons_per_atom": 1.0, "centre_eV": -7.3, "lower_mark_eV": -9.6, "upper_mark_eV": -3.8}, "Ga 4p": {"electrons_per_atom": 2.0, "centre_eV": -3.99, "lower_mark_eV": -8.2, "upper_mark_eV": -0.8}}, "states_at_the_fermi_level_per_eV_per_atom": 0.45, "mean_states_per_eV_per_atom_in_ranges_from_the_fermi_level": {"−1.5 to 0 eV": 0.64, "−0.3 to 0 eV": 0.53, "0 to 0.3 eV": 0.35, "0 to 1.5 eV": 0.26}, "shares_at_the_fermi_level_percent": {"Rh 4d": 55, "Ga 4p": 34, "Ga 4s": 5, "the rest": 6}, "states_at_the_fermi_level_per_eV_per_atom_of_its_element": {"Rh 4d": 0.58, "Ga 4s": 0.042, "Ga 4p": 0.27}}, "structure": {"cell": {"a": 4.203, "c": 20.322}, "sites": [["Rh", "3a", 0, 0, 0], ["Rh", "6c", 0, 0, 0.253], ["Ga", "6c", 0, 0, 0.1298], ["Ga", "6c", 0, 0, 0.382]], "relaxed_in": "r²SCAN", "starting_structure": "a calculated one from the Alexandria database"}, "ground_state": {"method": "r²SCAN", "program": "our DFT code", "energy_above_hull_meV_per_atom": 33, "magnetic_order": "none"}, "notes_on_the_results": {"notes": ["Within 1.5 eV of the Fermi level the density of states, per eV and atom and averaged over about 0.1 eV, is highest (1.20) at −1.45 eV. Within 1.5 eV of the Fermi level it is lowest (0.17) at +1.10 eV."]}, "run_times": {"this_property": ["Our DFT code, r²SCAN single point with density of states (7 atoms, 10×10×10 k-mesh, 18×18×18 k-mesh for the density of states): 14 s on 16 vCPUs (AMD EPYC)."]}}